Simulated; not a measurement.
{"formula": "Mn3Cr2Ge3O12", "space_group": "Ia-3d", "property": "effective masses", "method": {"name": "r²SCAN+U without spin–orbit coupling or phonons, as the bare bands' conductivity masses, averaged over each edge's carriers at 300 K", "program": "The DFT code and BoltzTraP2 26.3.1", "known_error": "We have no test on magnets, whose masses depend strongly on the functional and the U."}, "notes": ["The distance to the next band is the least at one k-point, among the states within 0.1 eV of the edge.", "A density-of-states mass is that of one band with both spins which would hold as many carriers.", "The moments are held in their order, which a real crystal may have lost at 300 K. Another order, even of nearly the same energy, can halve or double a heavy mass.", "These masses can depend strongly on the U, and with the same U two codes differed by a quarter in one of our tests. Real carriers in such a crystal may hop as small polarons, which are left out.", "The remaining notes are on the crystal's structure and ground state.", "In our tests on oxides, the gap in r²SCAN with a U missed measured ones by 0.5 eV on average, and was about as often too wide as too narrow.", "r²SCAN+U can choose the wrong magnetic order, or give one to a crystal that really has none."], "values": {"electron_mass_mₑ": 0.37, "electron_density_of_states_mass_mₑ": 0.23, "effective_density_of_conduction_states_at_300_K_per_cm3": 2.7e+18, "conduction_bottom_at": "Γ", "distance_to_the_next_conduction_band_of_its_spin_eV": 0.43, "distance_to_the_conduction_bottom_of_the_other_spin_eV": 0.21, "hole_mass_mₑ": 2.2, "hole_density_of_states_mass_mₑ": 2.8, "effective_density_of_valence_states_at_300_K_per_cm3": 1.2e+20, "valence_top_at": "Γ", "distance_to_the_next_valence_band_of_its_spin_eV": 0.0, "distance_to_the_valence_top_of_the_other_spin_eV": 1.67}, "structure": {"cell": {"a": 12.048}, "sites": [["Mn", "24c", 0.125, 0, 0.25], ["Cr", "16a", 0, 0, 0], ["Ge", "24d", 0.375, 0, 0.25], ["O", "96h", 0.03, 0.0532, 0.6527]], "relaxed_in": "r²SCAN+U (U = 1.7 eV on Mn and 1 eV on Cr)", "starting_structure": "a measured one from the Crystallography Open Database"}, "ground_state": {"method": "r²SCAN+U", "program": "dft", "energy_above_hull_meV_per_atom": 10, "magnetic_order": "ferromagnetic"}, "notes_on_the_results": {"notes": ["Three bands of one spin meet at the valence top, to within 5 meV."]}, "run_times": {"this_property": ["r²SCAN+U single point with band energies, 13 runs (80 atoms, 4×4×4 k-mesh, spin-polarised): from 47 s (bands at 8 k-points) to 5.8 min (bands at 80 k-points) on 16 vCPUs, summing to 45 min.", "BoltzTraP2, band interpolation and Boltzmann transport (80 atoms, 14 bands, 103 irreducible k-points): 4 s on 4 vCPUs (AMD EPYC).", "Together these used 12 vCPU-hours."]}}